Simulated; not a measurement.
{"formula": "LiCoRuF6", "space_group": "P-31c", "property": "relaxed structure and formation energy", "method": {"name": "r²SCAN+U (U = 2.3 eV on Co)", "program": "dft", "known_error": "On oxides and halides with a U in our tests, it missed measured formation enthalpies by 0.03 eV per atom and volumes by 1% on average. Its competing phases and elements may have used any of our builds. Put on one zero, their energies agreed within 0.13 meV per atom in nine of ten, but about one magnetic run in fifty ended in another state."}, "notes": ["A learned potential took the relaxation's first steps, and DFT finished it. No distortion of lower symmetry was looked for, except any that an order of spins or orbitals brings, so the crystal may be unstable against one.", "The hull is built from a list of measured and predicted phases of these elements, in the same method. Most of those were relaxed by a learned potential and then loosely by DFT, which in a few left the potential's cell as it was.", "The energies of the metals with a U, and of O₂, F₂ and Cl₂, each have a shift that is fitted to measured formation enthalpies.", "In our tests on fluorides of Cr and Co, the method favoured the metal's higher valence by about 0.2 eV per metal atom, which bears on the energy above the hull.", "Through its 6 F, Li shares edges with 3 Co, and corners with 6 Ru. Through its 6 F, Co shares edges with 3 Li, and corners with 6 Ru. Through its 6 F, Ru shares corners with 6 Li and 6 Co.", "The formation energy is relative to bcc Li, Co's fitted energy, hcp Ru and F₂'s fitted energy.", "Our list of phases has no other structure of this formula, so none was compared.", "The calculation leaves out spin–orbit coupling, which is strong on Ru, and can change or remove the moments, and with them the order and any gap.", "r²SCAN+U can choose the wrong magnetic order, or give one to a crystal that really has none."], "caution": "Some of these results are doubtful; see the notes after them.", "values": {"formation_energy_eV_per_atom": -2.326, "energy_above_hull_meV_per_atom": 34, "band_gap_eV": 0.82, "gap_is_direct": true, "least_direct_gap_eV": 0.82, "density_g_per_cm3": 4.76, "volume_Å3_per_atom": 10.88, "magnetic_order": "ferromagnetic", "kind_of_order_is_decided_in_this_method": false, "net_moment_μB_per_formula_unit": 4.0, "dimensions_of_bonding": 3, "is_polar": false, "nearest_neighbours_Å": {"Li–F": 1.99, "Ru–F": 2.01, "Co–F": 2.03}, "neighbours": {"Li": "6 F at 1.99 Å [LiF₆ octahedron, angles 85 to 93°]", "Co": "6 F at 2.03 Å [CoF₆ octahedron, angles 85 to 94°]", "Ru": "6 F at 2.01 Å [RuF₆ octahedron]", "F": "1 Li at 1.99 Å, 1 Ru at 2.01 Å and 1 Co at 2.03 Å"}, "shortest_distances_of_other_pairs_Å": {"Li–Co": 2.92, "Li–Ru": 3.66, "Co–Ru": 3.66}, "lowest_mixture_of_other_formulas": [{"formula": "Li2RuF6", "space_group": "P4_2/mnm", "share_of_atoms": 0.5, "formation_energy_eV_per_atom": -2.587, "structure_is_from": "the Materials Project"}, {"formula": "CoF2", "space_group": "P4_2/mnm", "share_of_atoms": 0.25, "formation_energy_eV_per_atom": -2.363, "structure_is_from": "the Materials Project"}, {"formula": "CoRuF6", "space_group": "P-1", "share_of_atoms": 0.222, "formation_energy_eV_per_atom": -2.137, "structure_is_from": "OQMD"}, {"formula": "Ru", "share_of_atoms": 0.028}], "energy_above_that_mixture_meV_per_atom": 34}, "structure": {"cell": {"a": 5.064, "c": 8.819}, "sites": [["Li", "2c", "1/3", "2/3", 0.25], ["Co", "2d", "2/3", "1/3", 0.25], ["Ru", "2b", 0, 0, 0], ["F", "12i", 0.0062, 0.3324, 0.1277]], "relaxed_in": "r²SCAN+U (U = 2.3 eV on Co)", "before_relaxation": {"source": "a calculated one from the Alexandria database", "space_group": "P-31c", "cell": {"a": 5.13, "c": 8.99}, "sites": [["Li", "2c", "1/3", "2/3", 0.25], ["Co", "2d", "2/3", "1/3", 0.25], ["Ru", "2b", 0, 0, 0], ["F", "12i", 0.0024, 0.3293, 0.1276]]}}, "notes_on_the_results": {"notes": ["The magnetic order is undecided, since the lowest states are too close to rank with confidence.", "Occupations of the d shells' natural orbitals, out of 1 for each spin, with U = 2.3 eV on Co: Co, majority 1.00 × 3, 0.99 × 2 and minority 0.99 × 2, 0.09 × 2, 0.03.", "The electrons with a U may settle in several states, and this is the lowest that a search found in this cell.", "The band gap is direct, at Γ. Both edges of the gap belong to the minority spin.", "The crystal has moments on Ru, which has no U, and in our tests on such compounds the gap in r²SCAN+U was typically a third of HSE06's."]}, "run_times": {"relaxation_and_ground_state": ["The learned potential PET-OMat, first guess at the structure, which DFT may not use (18 atoms): 6 s on 4 vCPUs (AMD EPYC).", "r²SCAN+U single point, 8 runs (18 atoms): from 12 s (48 k-points, spin-polarised, light settings) to 23 s (144 k-points, spin-polarised, light settings) on 4 vCPUs (Intel Xeon), summing to 2.4 min.", "r²SCAN+U single point, 13 runs (spin-polarised): from 6 s (18 atoms, 294 k-points) to 70 s (36 atoms, 72 k-points, light settings) on 16 vCPUs, summing to 6.2 min.", "r²SCAN+U search for the lowest filling of the orbitals, 2 runs (18 atoms, 18 k-points, spin-polarised, light settings): 15 to 79 s each on 4 vCPUs (Intel Xeon).", "r²SCAN+U relaxation (18 atoms, 144 k-points, spin-polarised, 6 steps): 29 s on 16 vCPUs (Intel Xeon).", "r²SCAN+U single point with band energies, 2 runs (18 atoms, 294 k-points, spin-polarised): 16 s (bands at 16 k-points) and 20 s (bands at 73 k-points) on 16 vCPUs (Intel Xeon).", "Together these used 2.2 vCPU-hours."]}}